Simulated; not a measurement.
{"formula": "KTiHF6", "space_group": "P1", "property": "effective masses", "method": {"name": "r²SCAN without spin–orbit coupling or phonons, as the bare bands' conductivity masses, averaged over each edge's carriers at 300 K", "program": "The DFT code and BoltzTraP2 26.3.1"}, "notes": ["A carrier's mass is the harmonic mean over directions.", "The distance to the next band is the least at one k-point, among the states within 0.1 eV of the edge.", "A density-of-states mass gives the effective density of states at 300 K, and can lie under the conductivity mass where a band isn't parabolic.", "Values are capped at 50 mₑ. A heavier mass is only rough, and the interpolation's noise can make it far too light.", "Coordinates of k are in the reciprocal axes of the conventional cell.", "The remaining notes are on the crystal's structure and ground state.", "The gap of a halide in r²SCAN is typically 25 to 35% too narrow, by our tests."], "caution": "Some of these results are doubtful; see the notes after them.", "values": {"electron_mass_mₑ": "over 50", "electron_masses_by_direction_mₑ": {"at 2° from a": 28, "at 3° from the normal to the ab plane": "over 50", "normal to the ac plane": "over 50"}, "electron_density_of_states_mass_mₑ": 33, "effective_density_of_conduction_states_at_300_K_per_cm3": 4.8e+21, "conduction_bottom_at": "zone-boundary point k = (0, 0.5, 0)", "distance_to_the_next_conduction_band_eV": 0.16, "hole_mass_mₑ": 13, "hole_masses_by_direction_mₑ": {"at 10° from [111]": 6.9, "at 5° from [11−1]": 12, "at 14° from [1−10]": "over 50"}, "hole_density_of_states_mass_mₑ": 17, "effective_density_of_valence_states_at_300_K_per_cm3": 1.7e+21, "valence_top_at": "Γ", "distance_to_the_next_valence_band_eV": 0.25}, "structure": {"cell": {"a": 4.824, "b": 5.071, "c": 5.7, "alpha": 87.22, "beta": 69.37, "gamma": 84.46}, "sites": [["K", "1a", 0, 0, 0], ["Ti", "1a", 0.278, 0.5525, 0.4083], ["H", "1a", 0.7026, 0.8073, 0.5626], ["F", "1a", 0.0254, 0.4183, 0.6986], ["F", "1a", 0.0992, 0.4507, 0.2022], ["F", "1a", 0.4422, 0.7387, 0.6234], ["F", "1a", 0.4649, 0.7983, 0.1693], ["F", "1a", 0.5556, 0.2844, 0.348], ["F", "1a", 0.9199, 0.8658, 0.5091]], "relaxed_in": "r²SCAN", "starting_structure": "a calculated one from the Alexandria database"}, "ground_state": {"method": "r²SCAN", "program": "dft", "energy_above_hull_meV_per_atom": 30, "magnetic_order": "none"}, "notes_on_the_results": {"notes": ["The conduction band comes within 0.02 eV of its bottom at Γ too.", "Electrons, whose edge lies at the zone-boundary point k = (0, 0.5, 0): 28.1 mₑ at 2° from a, 450 at 3° from the normal to the ab plane and 1200 normal to the ac plane, with a harmonic mean of 78. Their band comes within 0.02 eV of that edge at Γ, where the gap counts as direct. Their density-of-states mass, with all bands and valleys, is 33.2 mₑ. At the edge's own wavevector, the next band lies 0.23 eV higher. Among the states within 0.1 eV of the edge, that vertical distance falls to about 0.16 eV.", "Holes, whose edge lies at Γ: 6.89 mₑ at 10° from [111], 12.4 at 5° from [11−1] and 120 at 14° from [1−10], with a harmonic mean of 12.8. Their density-of-states mass, with all bands and valleys, is 16.6 mₑ. At the edge's own wavevector, the next band lies 0.37 eV lower. Among the states within 0.1 eV of the edge, that vertical distance falls to about 0.25 eV.", "The remaining notes are on the crystal's structure and ground state.", "The crystal lies 30 meV per atom above another structure of this formula, one from OQMD in space group C2/c."], "on_the_method": {"known_error": "We have no test on bands as narrow as its electrons' and holes', whose masses depend strongly on the functional, and whose real carriers often hop as small polarons."}}, "run_times": {"this_property": ["r²SCAN single point with band energies, 4 runs (9 atoms, 72 k-points): from 9 s (bands at 309 k-points) to 14 s (bands at 211 k-points) on 16 vCPUs (Intel Xeon), summing to 43 s.", "BoltzTraP2, band interpolation and Boltzmann transport (9 atoms, 6 bands, 480 irreducible k-points): 6 s on 4 vCPUs (Intel Xeon).", "Together these used 12 vCPU-minutes."]}}